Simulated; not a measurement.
{"formula": "NaTlTeBr6", "space_group": "P-31c", "property": "orbital make-up of the electronic states", "method": {"name": "r²SCAN+rVV10, with Löwdin's projections of the states", "program": "our DFT code", "known_error": "In our tests on 61 crystals, our DFT code and VASP agreed within 0.05 eV on a centre and 1 point on a share nine times in ten, but another choice of orbitals often changes a share by 10 to 60% of itself, and typically moves a centre by 0.1 eV, or by 0.3 for an early metal's d and 0.7 for a metal's p."}, "notes": ["Our DFT code projects the states on free atoms' orbitals, made orthogonal by Löwdin's method, and our own script averages over energy, so counts and shares are approximate.", "A shell's centre is the mean energy of the middle 80% of its filled states, over all its element's atoms, and its marks are the means around their 10% and 90% points. Its count includes its share of the bonds, so a formally empty shell has one too.", "Energies are from the valence-band top, and states are counted down to −17 eV. A shell may have gaps between its marks, so its centre is a mean and needn't be a level. Weight in a distant band can pull a mark far out, and the centre too.", "The shares of the highest filled and the lowest empty state are means over any states that are degenerate with them. Those within 0.3 eV can differ, since a flatter band nearby can outweigh that state.", "The rest of the states lies in shells that aren't named, such as most elements' outer s, or in no orbital, as between the atoms. Most metals' empty p shells aren't projected on, so their neighbours' counts and shares take in part of that weight.", "These states are calculated without spin–orbit coupling, which would split Br 4p, Te 5p and Tl 6p.", "The remaining notes are on the crystal's structure and ground state.", "Without spin–orbit coupling, the gap in r²SCAN+rVV10 of a halide of Tl or Pb is typically about 10% too narrow.", "With spin–orbit coupling a gap in r²SCAN+rVV10 is usually too narrow, so it needn't be nearer the real one than the gap without."], "values": {"filled_shells": {"Tl 6s": {"electrons_per_atom": 1.9, "centre_eV": -3.65, "lower_mark_eV": -5.3, "upper_mark_eV": -0.6}, "Tl 6p": {"electrons_per_atom": 0.8, "centre_eV": null, "lower_mark_eV": null, "upper_mark_eV": -1.6}, "Te 5s": {"electrons_per_atom": 2.0, "centre_eV": -11.3, "lower_mark_eV": -15.5, "upper_mark_eV": -2.7}, "Te 5p": {"electrons_per_atom": 2.8, "centre_eV": null, "lower_mark_eV": null, "upper_mark_eV": -4.1}, "Br 4p": {"electrons_per_atom": 5.4, "centre_eV": -1.99, "lower_mark_eV": -4.2, "upper_mark_eV": -1.0}}, "shares_within_0.3_eV_of_the_valence_band_top_percent": {"Br 4p": 70, "Tl 6s": 19, "Te 5s": 9, "Te 5p": 1, "Tl 6p": 1, "the rest": 1}, "shares_within_0.3_eV_of_the_conduction_band_bottom_percent": {"Te 5p": 46, "Br 4p": 37, "Tl 6p": 10, "the rest": 7}, "shares_of_the_highest_filled_state_percent": {"Br 4p": 70, "Tl 6s": 19, "Te 5s": 10, "the rest": 1}, "shares_of_the_lowest_empty_state_percent": {"Te 5p": 44, "Br 4p": 33, "Tl 6p": 17, "the rest": 7}}, "structure": {"cell": {"a": 7.323, "c": 13.544}, "sites": [["Na", "2c", "1/3", "2/3", 0.25], ["Tl", "2b", 0, 0, 0], ["Te", "2d", "2/3", "1/3", 0.25], ["Br", "12i", 0.0212, 0.3772, 0.6321]], "relaxed_in": "r²SCAN+rVV10", "starting_structure": "a calculated one from the Alexandria database"}, "ground_state": {"method": "r²SCAN+rVV10", "program": "our DFT code", "energy_above_hull_meV_per_atom": 44, "magnetic_order": "none"}, "notes_on_the_results": {"notes": ["Part of Tl 6p lies far down, among the s bands, which pull its lower mark down to −14.6 eV, and can pull its centre too, which comes out at −4.91 eV, so neither is given as a value.", "Part of Te 5p lies far down, among the s bands, which pull its lower mark down to −11.9 eV, and can pull its centre too, which comes out at −5.21 eV, so neither is given as a value."]}, "run_times": {"this_property": ["Our DFT code, r²SCAN+rVV10 single point with density of states (18 atoms, 48 k-points, 324-point k-mesh for the density of states): 25 s on 16 vCPUs (Intel Xeon)."]}}